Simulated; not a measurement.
{"material": "amorphous Zr₅₉Ni₄₁", "family": "amorphous metals", "design": {"base": "Zr", "second": "Ni", "second_percent": 41, "third": null, "third_percent": 0, "fourth": null, "fourth_percent": 0}, "nominal_atomic_percent": {"Ni": 41.0, "Zr": 59.0}, "method": "One cell of this glass, which learned potentials quenched from the melt and DFT then relaxed. One cell's values scatter about the glass's. So fast a quench leaves more disorder than a real glass has, and the composition may really crystallise or unmix. VASP then calculated the cells in r²SCAN at one k-point, without spin. A cell counts as relaxed if no force is over 0.15 eV/Å. For the moduli, our DFT code relaxed the atoms of this cell further, to a tolerance of 0.01 eV/Å, in r²SCAN at one k-point, at VASP's volume and with spin treated as in VASP. Atoms moved by up to 0.74 Å, so the moduli are of a slightly different structure from the other values'. Our DFT code then relaxed the atoms again under each of six strains, at ±1%. A cell gives no moduli if an atom then moves by over 0.15 Å. One k-point is coarse for a metal, so a finer mesh could move the moduli either way. The moduli are Voigt's averages, an upper bound. Neighbours are counted within the mean of their solid-angle shells, and their means are over the atoms. The mean bond length averages each kind of bond's median. The formation energy is from the elements' crystals and molecules, whose runs had their own cutoff and k-meshes, with no correction.", "check_against_measurements": {"summary": "Against measurements on amorphous metals, this method's mean error, and its root-mean-square error in a change, were: density 3% high and 9% (31 cases); Young's modulus 9% low and 17% (58 cases, and 2 with no value). Over amorphous materials of all sorts, they were 1% high and 2% for 50 bond lengths, and 1% high and 13% for 53 coordination numbers. No formation energy or thermal conductivity was compared. Magnetisations were compared almost only for alloys rich in Fe, Co and Ni. The spins start parallel, so a dilute alloy can keep a moment here and really be no ferromagnet, as Co₄₅Y₅₅ did, with 0.12 T. Moduli for which DFT relaxed the atoms under strain, as here, weren't compared with measurements. In those that were, a learned potential proposed how the atoms shift, which relaxes them less fully, and so gives stiffer values. So this record's method is probably further below measured moduli, on average, than that comparison shows.", "properties": {"density": {"bar": "missed, with an error in a change of 9%, against a bar of 5.5% and 80% for predicting no change", "least_change_taken_as_resolved": "10%"}, "Young's modulus": {"bar": "unchecked", "least_change_taken_as_resolved": "22%"}}}, "atoms_in_the_cell": {"Ni": 41, "Zr": 59}, "density_g_per_cm3": 7.265, "youngs_modulus_gpa": 67.021, "mean_coordination": 12.22, "mean_bond_length_angstrom": 2.94, "formation_energy_ev_per_atom": -0.255, "bulk_modulus_gpa": 123.444, "shear_modulus_gpa": 23.775, "failures": [], "structure_from_the_learned_potential": {"cubic_cell_side_angstrom": 12.129, "positions_angstrom": {"Ni": [[9.104, 6.525, 9.21], [2.324, 11.213, 4.503], [6.902, 5.538, 1.181], [0.176, 10.142, 4.465], [4.761, 5.263, 2.612], [10.185, 6.647, 3.337], [4.424, 2.323, 1.243], [11.96, 3.197, 1.577], [9.042, 5.769, 11.724], [0.887, 8.023, 0.322], [6.565, 5.072, 6.358], [9.888, 0.881, 5.841], [2.822, 11.631, 8.807], [4.383, 6.37, 9.858], [3.787, 10.737, 10.917], [7.518, 7.364, 5.813], [0.745, 2.209, 3.511], [0.648, 6.889, 2.835], [1.916, 1.671, 1.212], [9.274, 8.225, 7.289], [2.666, 6.484, 1.42], [5.627, 1.59, 4.87], [5.987, 12.109, 6.519], [10.725, 9.74, 9.186], [0.468, 5.521, 6.469], [6.749, 8.815, 3.983], [6.858, 1.842, 9.797], [10.361, 11.351, 3.934], [1.094, 4.537, 8.557], [8.995, 9.49, 11.827], [1.692, 10.299, 0.392], [3.365, 4.063, 9.81], [8.61, 1.767, 1.257], [11.973, 2.45, 9.615], [5.788, 4.327, 9.763], [5.686, 0.5, 2.759], [4.116, 10.124, 6.898], [2.683, 8.823, 5.213], [6.526, 10.404, 2.184], [9.535, 2.224, 9.609], [9.313, 4.292, 4.206]], "Zr": [[12.094, 7.782, 5.204], [10.973, 3.069, 7.085], [2.165, 9.078, 2.699], [10.137, 1.836, 3.427], [7.736, 11.926, 4.42], [8.267, 0.736, 7.702], [2.045, 2.131, 8.474], [1.698, 6.257, 10.375], [5.592, 11.666, 9.143], [4.489, 4.866, 0.039], [2.642, 6.27, 4.317], [8.656, 12.051, 10.604], [0.48, 11.91, 2.278], [1.472, 3.41, 11.408], [5.176, 7.799, 2.204], [1.927, 3.392, 5.681], [6.613, 3.025, 2.524], [3.813, 11.457, 1.241], [8.359, 7.816, 1.504], [5.419, 2.544, 7.723], [6.728, 6.73, 8.139], [4.771, 3.986, 4.837], [10.841, 4.686, 10.098], [2.321, 7.443, 7.486], [9.426, 4.516, 1.732], [6.934, 9.783, 6.689], [9.554, 5.831, 6.26], [11.245, 8.909, 2.127], [11.337, 10.694, 11.67], [6.736, 6.828, 11.089], [9.167, 8.848, 4.425], [3.49, 0.496, 6.458], [7.689, 3.504, 11.517], [4.97, 7.539, 5.634], [4.815, 10.538, 4.302], [7.82, 2.896, 5.579], [7.264, 5.919, 3.78], [8.143, 9.228, 9.395], [0.343, 0.634, 5.499], [11.556, 7.35, 8.232], [3.55, 8.251, 11.891], [8.145, 4.029, 8.508], [6.322, 9.869, 11.847], [3.31, 1.324, 3.528], [3.83, 5.106, 7.586], [10.324, 10.482, 6.604], [2.365, 4.013, 2.339], [11.473, 0.135, 8.808], [1.405, 9.452, 9.909], [1.587, 0.311, 11.073], [10.67, 7.702, 11.115], [6.51, 0.679, 0.404], [4.697, 8.824, 9.044], [11.821, 4.699, 4.078], [1.354, 10.263, 7.002], [12.067, 5.667, 0.834], [10.815, 1.715, 11.98], [4.311, 1.899, 10.81], [9.054, 11.241, 1.648]]}}, "structure_relaxed_by_dft": {"cubic_cell_side_angstrom": 12.12, "positions_angstrom": {"Ni": [[9.17, 6.612, 9.208], [2.325, 11.236, 4.451], [6.886, 5.485, 1.244], [0.217, 10.152, 4.481], [4.734, 5.402, 2.706], [10.159, 6.583, 3.262], [4.417, 2.22, 1.143], [12.057, 3.068, 1.657], [9.212, 5.423, 11.546], [0.857, 7.925, 0.327], [6.564, 5.162, 6.439], [9.833, 0.865, 5.838], [2.839, 11.598, 8.756], [4.572, 6.441, 10.072], [3.759, 10.682, 10.872], [7.439, 7.392, 5.776], [0.856, 2.24, 3.69], [0.596, 6.837, 2.778], [1.943, 1.603, 1.261], [9.238, 8.271, 7.117], [2.604, 6.357, 1.37], [5.588, 1.6, 4.818], [5.976, 12.11, 6.447], [11.023, 9.991, 9.19], [0.164, 5.515, 6.57], [6.77, 8.87, 3.953], [6.826, 1.826, 9.755], [10.355, 11.342, 4.006], [1.187, 4.568, 8.479], [8.811, 9.481, 11.931], [1.581, 10.258, 0.424], [3.399, 4.127, 9.825], [8.508, 1.682, 1.355], [12.006, 2.509, 9.649], [5.812, 4.308, 9.822], [5.692, 0.403, 2.69], [4.174, 10.194, 6.793], [2.624, 8.845, 5.271], [6.582, 10.287, 1.939], [9.535, 2.248, 9.574], [9.345, 4.23, 4.236]], "Zr": [[12.017, 7.798, 5.187], [10.885, 3.057, 6.982], [2.128, 9.005, 2.729], [10.186, 1.856, 3.465], [7.701, 11.953, 4.36], [8.175, 0.754, 7.679], [2.13, 2.075, 8.531], [1.776, 6.253, 10.369], [5.505, 11.658, 9.053], [4.503, 4.853, 0.114], [2.598, 6.293, 4.231], [8.658, 0.043, 10.617], [0.46, 11.913, 2.323], [1.526, 3.372, 11.426], [5.256, 7.832, 2.201], [1.992, 3.581, 5.864], [6.5, 2.966, 2.522], [3.787, 11.282, 1.196], [8.41, 7.744, 1.566], [5.345, 2.536, 7.68], [6.868, 6.938, 8.191], [4.768, 4.068, 4.895], [10.945, 4.773, 9.804], [2.089, 7.22, 7.368], [9.366, 4.466, 1.759], [6.932, 9.812, 6.654], [9.539, 5.815, 6.309], [11.228, 8.931, 2.165], [11.205, 10.766, 11.69], [6.966, 6.677, 11.131], [9.145, 8.831, 4.407], [3.47, 0.525, 6.36], [7.58, 3.333, 11.577], [4.9, 7.576, 5.642], [4.821, 10.513, 4.221], [7.733, 2.964, 5.579], [7.262, 5.86, 3.827], [8.549, 9.344, 9.38], [0.337, 0.634, 5.535], [11.441, 7.587, 8.264], [3.518, 8.217, 11.899], [8.056, 4.059, 8.556], [6.231, 9.693, 11.517], [3.377, 1.287, 3.472], [4.144, 5.295, 7.751], [10.376, 10.519, 6.577], [2.41, 3.95, 2.42], [11.465, 0.302, 8.706], [1.32, 9.353, 10.022], [1.575, 0.31, 11.078], [10.549, 7.677, 11.26], [6.451, 0.484, 0.331], [4.357, 8.762, 8.834], [11.841, 4.681, 4.107], [1.383, 10.273, 7.105], [12.059, 5.52, 0.788], [10.696, 1.922, 12.004], [4.347, 1.937, 10.765], [9.132, 11.261, 1.689]]}}, "run_times": ["tight r²SCAN relaxation in our DFT code, 6 runs (100 atoms): 67 to 144 s each on 16 vCPUs (AMD EPYC, Intel Xeon).", "r²SCAN relaxations in our DFT code at a strain of each sign, 25 runs (100 atoms): 78 to 486 s each on 16 vCPUs (AMD EPYC, Intel Xeon)."]}